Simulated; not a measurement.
{"formula": "YCo2Al3", "space_group": "P6/mmm", "property": "Bader charges", "method": {"name": "r²SCAN, with Bader's analysis of the density", "program": "our DFT code", "known_error": "In our tests on over 100 crystals, our DFT code's and VASP's mean charges of an element differed by 0.01 e in the median, and by about 0.3 e at most, in perchlorates, where our DFT code's match a calculation with all the electrons."}, "notes": ["Sites are numbered by element in the order of the structure's list, and are given only where an element's atoms differ by 0.05 e or more.", "A range is over the atoms of one site, which the magnetic order or its distortion makes unlike.", "A Bader charge is not an oxidation state: in a salt it's usually smaller, and in an alloy it also counts how the atoms share the space.", "Our own script averages the atoms' charges, and gives any maximum of the density on a bond between two like atoms of a non-metal or metalloid to those atoms.", "Electrons between the atoms, as in an electride, count as an atom's unless the density has a maximum there.", "The remaining notes are on the crystal's structure and ground state.", "r²SCAN puts the magnetic metals Cr, Fe and Co too low in energy beside many of their compounds, so one that has been made can seem unstable, most of all where that element is among its competing phases.", "r²SCAN can give a metal moments that are too large, or that the real one lacks, and can choose the wrong order."], "caution": "The crystal's structure or ground state is in some doubt; see the notes after the results.", "values": {"mean_charges_e": {"Y": 1.67, "Co": -2.5, "Al": 1.11}, "charges_of_unlike_sites_e": {"Al1": {"from": 0.84, "to": 0.92}, "Al2": 1.22}, "mean_basin_volumes_Å3": {"Y": 15.2, "Co": 23.4, "Al": 10.7}}, "structure": {"cell": {"a": 9.028, "c": 4.002}, "sites": [["Y", "1a", 0, 0, 0], ["Y", "2d", "1/3", "2/3", 0.5], ["Co", "6l", 0.1802, 0.3604, 0], ["Al", "3f", 0.5, 0, 0], ["Al", "6k", 0.2953, 0, 0.5]], "relaxed_in": "r²SCAN", "starting_structure": "a guess, made by putting other elements into another crystal's structure, and relaxing or resizing it with learned potentials"}, "ground_state": {"method": "r²SCAN", "program": "our DFT code", "energy_above_hull_meV_per_atom": 56, "magnetic_order": "antiferromagnetic", "kind_of_order_is_decided_in_this_method": false}, "notes_on_the_results": {"notes": ["The remaining notes are on the crystal's structure and ground state.", "The magnetic order is undecided, since the lowest states are too close to rank with confidence."]}, "run_times": {"this_property": ["Our DFT code, r²SCAN single point with Bader charges (36 atoms, 324 k-points, spin-polarised): 2.9 min on 16 vCPUs (AMD EPYC)."]}}